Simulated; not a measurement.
{"formula": "Y3Au4Zn2", "space_group": "Amm2", "property": "Bader charges", "method": {"name": "r²SCAN, with Bader's analysis of the density", "program": "our DFT code", "known_error": "In our tests on over 100 crystals, our DFT code's and VASP's mean charges of an element differed by 0.01 e in the median, and by about 0.3 e at most, in perchlorates, where our DFT code's match a calculation with all the electrons."}, "notes": ["Sites are numbered by element in the order of the structure's list, and are given only where an element's atoms differ by 0.05 e or more.", "A Bader charge is not an oxidation state: in a salt it's usually smaller, and in an alloy it also counts how the atoms share the space.", "Our own script averages the atoms' charges, and gives any maximum of the density on a bond between two like atoms of a non-metal or metalloid to those atoms.", "Electrons between the atoms, as in an electride, count as an atom's unless the density has a maximum there.", "The values leave out spin–orbit coupling."], "structure": {"cell": {"a": 3.839, "b": 12.803, "c": 7.619}, "sites": [["Y", "2a", 0, 0, 0], ["Y", "4d", 0, 0.1915, 0.3801], ["Au", "2a", 0, 0, 0.6127], ["Au", "2b", 0.5, 0, 0.3203], ["Au", "4e", 0.5, 0.1754, 0.0734], ["Zn", "4e", 0.5, 0.1287, 0.7185]], "relaxed_in": "r²SCAN", "starting_structure": "a calculated one from the Materials Project"}, "values": {"mean_charges_e": {"Y": 1.78, "Au": -1.36, "Zn": 0.04}, "charges_of_unlike_sites_e": {"Au1": -1.16, "Au2": -1.06, "Au3": -1.6}, "mean_basin_volumes_Å3": {"Y": 15.3, "Au": 26.8, "Zn": 17.1}}, "ground_state": {"method": "r²SCAN", "program": "our DFT code", "energy_above_hull_meV_per_atom": 9, "magnetic_order": "none"}, "run_times": {"this_property": ["Our DFT code, r²SCAN single point with Bader charges (9 atoms, 480 k-points): 46 s on 4 vCPUs (AMD EPYC)."]}}